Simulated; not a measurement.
{"formula": "AgIn2SbTe2", "space_group": "Cmc2_1", "property": "point defect", "of": {"defect": "Ag vacancy"}, "method": {"name": "HSE06 supercell at one k-point, with the atoms held where r²SCAN+rVV10 left them after a search in PBEsol, and corrected for its size", "program": "VASP 6.6.1, with our DFT code for the band gap and the permittivities, and pydefect 0.10.1 for the correction"}, "notes": ["Charges from +1 to −1 were calculated, in a supercell of 48 atoms whose images lie 10.9 Å apart. There, at one mean-value k-point, away from Γ, VASP relaxed eight defect structures with PBEsol, and then, with r²SCAN+rVV10, the best at each charge that the defect held. A relaxation stops, often at its first step in the second functional, once it is predicted to gain under 4 meV more in the first or 8 meV in the second, and that gain is counted. One that runs out of steps may have up to 50 meV left. The size correction (after Kumagai and Oba) uses a static permittivity of 13.1 to 16.0 by axis, from our DFT code's perturbation theory with r²SCAN. That functional gives this crystal a direct gap of only 0.37 eV, so the permittivity is a rough one, from a coarse k-mesh that avoids the points of high symmetry.", "A shallow level's depth isn't the hybrid's own, since the model takes its mass and permittivity from the study in r²SCAN.", "The remaining notes are on the crystal's structure and ground state.", "r²SCAN+rVV10 puts Cu's and Ag's filled d levels too high, so such a compound's gap is typically 0.6 to 1.1 eV too narrow, and can close."], "values": {"host_band_gap_eV": 0.47, "stable_charges": [0, -1], "transition_levels": [{"charges": "0/-1", "above_valence_band_eV": 0.07, "below_conduction_band_eV": 0.4, "kind": "shallow acceptor"}]}, "structure": {"cell": {"a": 13.727, "b": 7.895, "c": 7.571}, "sites": [["Ag", "4a", 0, 0.1789, 0], ["In", "8b", 0.154, 0.3202, 0.4859], ["Sb", "4a", 0, 0.1376, 0.3532], ["Te", "8b", 0.168, 0.3369, 0.8666]], "relaxed_in": "r²SCAN+rVV10", "starting_structure": "a calculated one from the Alexandria database"}, "ground_state": {"method": "r²SCAN+rVV10", "program": "our DFT code", "energy_above_hull_meV_per_atom": 85, "magnetic_order": "none"}, "notes_on_the_results": {"notes": ["VASP then ran HSE06 on three of the defect's structures and on the perfect cell, with the atoms held. Those are the states that were stable in r²SCAN or might become so, and the hybrid hasn't tested any other charge. The valence-band top is the perfect cell's highest level, moved by r²SCAN's step from its k-point to the true top, and the gap of 0.5 eV is HSE06's by our DFT code. These values leave out spin–orbit coupling, which narrows the ground state's gap by 0.08 eV.", "As the Fermi level rises through the gap, the defect's charge goes from 0 to −1. (0/−1) is shallow: no deeper state of its hole was found, and a hydrogen-like model with a calculated band mass of 1 free-electron masses binds it by roughly 0.068 eV. No positive state was found to be stable in the gap (though the crossing (+1/−1) lies only 0.04 eV inside the valence band).", "Counting from the valence-band top, the study from r²SCAN+rVV10's energies, in the same gap, has (0/−1) shallow, about 0.068 eV from the valence-band top by a hydrogen-like model.", "At a charge of −1, its 2 nearest Sb (at first 2.69 to 2.73 Å away) move about 0.4 Å inwards, and its 2 nearest Te (at first 2.81 Å away) move about 0.2 Å inwards."], "on_the_method": {"known_error": "This sort of defect wasn't checked systematically, but donors' levels deeper than 0.1 eV were 0.3 eV from measured ones on average, and anion vacancies' 0.5 eV."}}, "run_times": {"this_property": ["Our DFT code, r²SCAN single point, 2 runs (12 atoms): 17 s (3×3×3 k-mesh) and 32 s (96 k-points) on 4 vCPUs (AMD EPYC).", "Our DFT code, r²SCAN single point with band energies (12 atoms, 72 k-points, bands at 76 k-points): 24 s on 16 vCPUs (AMD EPYC).", "Our DFT code, r²SCAN single point with band energies, 5 runs (12 atoms, 72 k-points): from 34 s (bands at 7 k-points) to 37 s (bands at 10 k-points) on 4 vCPUs (AMD EPYC), summing to 2.9 min.", "Our DFT code, HSE06 single point with band energies, 2 runs (12 atoms, 36 k-points): 3.8 min (bands at 4 k-points) and 5.8 min (bands at 3 k-points) on 16 vCPUs (Intel Xeon).", "Our DFT code, HSE06 single point (12 atoms, 36 k-points): 4.2 min on 16 vCPUs (Intel Xeon).", "Our DFT code, r²SCAN single point with band energies (12 atoms, 60 k-points, bands at 4 k-points): 22 s on 4 vCPUs (Intel Xeon).", "Our DFT code, r²SCAN DFPT permittivity and Born charges with their ground state (12 atoms, 3×3×3 k-mesh): 3.1 min on 16 vCPUs (AMD EPYC).", "Our DFT code, r²SCAN DFPT Γ-point phonons with their ground state (12 atoms, 3×3×3 k-mesh): 54 min on 16 vCPUs (Intel Xeon).", "pydefect, finite-size charge corrections, 9 runs: 2 to 4 s each on 4 vCPUs, summing to 22 s.", "Its runs, timed or not, include those on the perfect crystal, and the semilocal search for the defect's structures."]}}